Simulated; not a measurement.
{"formula": "YPtGa6", "space_group": "P4/mmm", "property": "plasma frequency and Fermi velocity", "method": {"name": "r²SCAN", "program": "The DFT code and BoltzTraP2 26.3.1", "known_error": "In our tests on 28 metals, its plasma frequencies missed the measured ones by 13% in the median and were mostly too high, most of all in the magnets Fe and FeSn, at 1.7 and 2.6 times the measured."}, "notes": ["BoltzTraP2 interpolated the bands from 324 irreducible k-points. The sums over the Fermi surface are at 300 K, without spin–orbit coupling. The plasma frequency is Drude's, unscreened. All electrons are taken to have one mean free path λ, which isn't calculated. Correlations that make electrons heavier are left out."], "structure": {"cell": {"a": 4.263, "c": 8.088}, "sites": [["Y", "1a", 0, 0, 0], ["Pt", "1b", 0, 0, 0.5], ["Ga", "2h", 0.5, 0.5, 0.1471], ["Ga", "4i", 0, 0.5, 0.3259]], "relaxed_in": "r²SCAN", "starting_structure": "a calculated one from the Alexandria database"}, "values": {"plasma_frequency_eV": 5.04, "rms_fermi_velocity_1e5_m_per_s": 8.24, "resistivity_times_mean_free_path_1e-16_ohm_m2": 17.1, "lowest_plasma_frequency_eV": 3.95, "highest_plasma_frequency_eV": 5.5, "resistivity_times_mean_free_path_along_best_axis_1e-16_ohm_m2": 14.7, "resistivity_times_mean_free_path_along_worst_axis_1e-16_ohm_m2": 25.3}, "ground_state": {"method": "r²SCAN", "program": "dft", "energy_above_hull_meV_per_atom": 15, "magnetic_order": "none"}, "notes_on_the_results": {"notes": ["The plasma frequency is 5.50 eV in the ab plane and 3.95 along c, with a root mean square of 5.04. On their own k-mesh, these sums have 0.26 states per eV and atom at the Fermi level.", "The resistivity times λ is 14.7 × 10⁻¹⁶ Ω m² in the ab plane and 25.3 along c, with a harmonic mean of 17.1."]}, "run_times": {"this_property": ["r²SCAN single point with band energies, 2 runs (8 atoms, 294 k-points): 19 s (bands at 60 k-points) and 21 s (bands at 140 k-points) on 4 vCPUs (AMD EPYC).", "r²SCAN single point with band energies, 3 runs (8 atoms, 294 k-points): from 8 s (bands at 324 k-points) to 12 s (bands at 320 k-points) on 16 vCPUs (AMD EPYC), summing to 29 s.", "BoltzTraP2, band interpolation and Boltzmann transport, 3 runs (8 atoms, 4 bands): from 9 s (324 irreducible k-points) to 10 s (140 irreducible k-points) on 4 vCPUs (AMD EPYC), summing to 29 s.", "Together these used 12 vCPU-minutes."]}}